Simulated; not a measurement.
{"formula": "Eu2O3", "space_group": "P-3m1", "property": "refractive index and optical absorption", "method": {"name": "r²SCAN by independent particles, moved to HSE06's gap, without excitons, local fields, phonons or spin–orbit coupling", "program": "dft", "known_error": "We have no test on magnets, and in our tests on 54 other crystals with direct gaps over 1.2 eV, it missed the refractive index measured below the gap by 3% on average."}, "notes": ["Spin–orbit coupling, which is left out, splits a partly filled f shell, and may change the gap and this spectrum markedly.", "The onsets share the error of HSE06's gap. We have no test on trivalent europium, whose empty 4f level may set the gap, and in our tests on three chalcogenides of divalent europium, whose gaps start from 4f levels, HSE06 was 1 to 1.5 eV narrower than the measured gap.", "The remaining notes are on the crystal's structure and ground state.", "A real form can lie above another if it is made at high pressure or temperature. DFT can also misrank two forms, as r²SCAN puts rutile above anatase, and hcp Co above bcc.", "r²SCAN puts Eu's filled 4f levels too high, which narrows the gap of a compound of divalent Eu or closes it, and its volume can be 5% too small. It also binds trivalent Eu too weakly, by about 0.6 eV for each Eu atom beyond its usual error, in our test against measurement.", "Beside the open 4f shell of trivalent Ce, Eu or Yb, the gap in r²SCAN usually opens at the 4f levels, and was 4 to 8 times too narrow in our tests on five oxides.", "r²SCAN can choose the wrong magnetic order, or give one to a crystal that really has none."], "caution": "Some of these results are doubtful; see the notes after them.", "values": {"refractive_index_at_long_wavelengths": 2.15, "electronic_permittivity": 4.64, "refractive_index_at_589_nm": 2.26, "birefringence_at_long_wavelengths": 0.022, "birefringence_at_589_nm": 0.006, "abbe_number": 11, "onset_of_direct_absorption_at_1_per_μm_eV": 3.03, "onset_above_band_gap_eV": 0.0, "onset_of_direct_absorption_at_10_per_μm_eV": 3.45, "direct_absorption_at_589_nm_per_μm": 0, "efficiency_of_an_ideal_solar_cell_0.5_μm_thick_by_direct_absorption_percent": 4.2}, "measured": ["Measured on Eu2O3 (Ia-3): electronic permittivity 4.45 (square of refractive index).", "Measured on Eu2O3 (B-type, C2/m): refractive index 2.07 (at 589 nm, only one index listed).", "Measured on Eu2O3 (C2/m): refractive index 2.07 (at 589 nm, 7-coordinate polymorph)."], "structure": {"cell": {"a": 3.765, "c": 5.84}, "sites": [["Eu", "2d", "1/3", "2/3", 0.2438], ["O", "1a", 0, 0, 0], ["O", "2d", "1/3", "2/3", 0.6494]], "relaxed_in": "r²SCAN", "starting_structure": "a calculated one from the Materials Project"}, "ground_state": {"method": "r²SCAN", "program": "dft", "energy_above_hull_meV_per_atom": 26, "magnetic_order": "ferromagnetic"}, "notes_on_the_results": {"notes": ["Every transition is moved up by 2.85 eV, which makes the least direct gap 3.03 eV, as in HSE06. That is also its band gap.", "The transition across r²SCAN's least direct gap, at Γ, is weak: its Kane energy 2|p|²/m is 0.01 eV, as a mean over polarisations (0.00 across c and 0.03 along c). That is summed over the 3 transitions within about 0.03 eV of the lowest. No transition at that point up to 3.0 eV higher has a mean Kane energy of 1 eV.", "The polarisations' onsets lie close together: their spread, from where one reaches 1 per μm to where all do, is 0.01 eV.", "Up to 10 eV, the mean ε₂, smoothed, has peaks of 5.5 at 3.8 eV, 2.3 at 4.8 eV and 1.6 at 6.3 eV.", "Sunlight (AM1.5G) offers 1.7 mA/cm² above the band gap of 3.03 eV, of which a film 500 nm thick on a mirror, with no reflection at its front, absorbs 1.7. With only the radiative loss of a perfect absorber with that gap, a film's efficiency would be 4.2%. That is as uncertain as the absorption near the edge.", "The shift exceeds the gap that it corrects, so the strength of the absorption near the edge is uncertain. Where that absorption is strong, the index is uncertain too, even at long wavelengths. In a magnet one shift for all transitions is crude, and those within an ion's own shell, which colour many such crystals, are missing. r²SCAN misplaces the f levels of Eu, so the transitions from or to them are unreliable.", "The remaining notes are on the crystal's structure and ground state.", "The crystal lies 26 meV per atom above another structure of this formula, a measured one (COD 2300536) in space group Ia-3.", "Its Eu has a moment of about 6 μB, which marks it as trivalent, or nearly so. The real trivalent ion has no moment in its ground state, since its orbital moment, which is left out here, cancels its spin. r²SCAN also puts its one empty majority-spin 4f level at or just above the Fermi level, which closes any real gap or makes it far too narrow."]}, "run_times": {"this_property": ["HSE06 single point (5 atoms, 144 k-points, spin-polarised): 14 s on 16 vCPUs (AMD EPYC).", "r²SCAN single point with independent-particle optics, 2 runs (5 atoms, 800 k-points, spin-polarised): 43 s (1 k-point for the optics, 31 empty bands) and 6.5 min (41 empty bands) on 4 vCPUs (AMD EPYC).", "Together these used 33 vCPU-minutes."]}}